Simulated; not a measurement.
{"formula": "C15H16O2", "space_group": "P2_1", "property": "Bader charges", "method": {"name": "r²SCAN+rVV10, with Bader's analysis of the density", "program": "our DFT code", "known_error": "In our tests on over 100 crystals, our DFT code's and VASP's mean charges of an element differed by 0.01 e in the median, and by about 0.3 e at most, in perchlorates, where our DFT code's match a calculation with all the electrons."}, "notes": ["Sites are numbered by element in the order of the structure's list, and are given only where an element's atoms differ by 0.05 e or more.", "A Bader charge is not an oxidation state: in a salt it's usually smaller, and in an alloy it also counts how the atoms share the space.", "Our own script averages the atoms' charges, and gives any maximum of the density on a bond between two like atoms of a non-metal or metalloid to those atoms.", "The remaining notes are on the crystal's structure and ground state.", "In a crystal of molecules, the gap in r²SCAN+rVV10 was typically 35 to 45% narrower than by G₀W₀ in our tests."], "structure": {"cell": {"a": 8.103, "b": 7.51, "c": 8.835, "beta": 104.47}, "sites": [["C", "2a", 0.0148, 0, 0.2839], ["C", "2a", 0.0453, 0.5598, 0.8845], ["C", "2a", 0.1019, 0.5133, 0.4712], ["C", "2a", 0.1364, 0.7372, 0.8677], ["C", "2a", 0.1358, 0.5262, 0.6462], ["C", "2a", 0.2, 0.4374, 0.9732], ["C", "2a", 0.2286, 0.6904, 0.7384], ["C", "2a", 0.2346, 0.2997, 0.8603], ["C", "2a", 0.2663, 0.5362, 0.4191], ["C", "2a", 0.2813, 0.7478, 0.0152], ["C", "2a", 0.292, 0.4026, 0.7361], ["C", "2a", 0.3543, 0.5643, 0.9951], ["C", "2a", 0.3683, 0.2926, 0.6278], ["C", "2a", 0.3792, 0.5709, 0.8255], ["C", "2a", 0.4045, 0.3974, 0.4904], ["H", "2a", 0.0086, 0.6141, 0.4161], ["H", "2a", 0.0556, 0.0666, 0.0539], ["H", "2a", 0.0424, 0.3841, 0.4343], ["H", "2a", 0.0528, 0.8525, 0.8412], ["H", "2a", 0.1783, 0.379, 0.0793], ["H", "2a", 0.2381, 0.7621, 0.1223], ["H", "2a", 0.2377, 0.5321, 0.2917], ["H", "2a", 0.2545, 0.8041, 0.6711], ["H", "2a", 0.2799, 0.1831, 0.5842], ["H", "2a", 0.3138, 0.6705, 0.4514], ["H", "2a", 0.369, 0.8562, 0.0094], ["H", "2a", 0.4172, 0.3009, 0.401], ["H", "2a", 0.4658, 0.5221, 0.0851], ["H", "2a", 0.4858, 0.2302, 0.6949], ["H", "2a", 0.4718, 0.9632, 0.4716], ["H", "2a", 0.5081, 0.6028, 0.8176], ["O", "2a", 0.1564, 0.9505, 0.3516], ["O", "2a", 0.22, 0.1395, 0.8679]], "relaxed_in": "r²SCAN+rVV10", "starting_structure": "a measured one from the Crystallography Open Database"}, "values": {"mean_charges_e": {"C": 0.13, "H": 0.03, "O": -1.2}, "charges_of_unlike_sites_e": {"C1": 1.02, "C2": -0.05, "C3": 0.04, "C4": 0.02, "C5": -0.03, "C6": -0.04, "C7": -0.02, "C8": 1.02, "C9": 0.02, "C10": 0.0, "C11": -0.02, "C12": 0.01, "C13": 0.02, "C14": -0.02, "C15": 0.01, "H1": 0.02, "H2": 0.08, "H3": 0.0, "H4": 0.04, "H5": 0.04, "H6": 0.03, "H7": -0.01, "H8": 0.06, "H9": 0.02, "H10": 0.02, "H11": 0.03, "H12": -0.01, "H13": 0.04, "H14": 0.02, "H15": 0.03, "H16": 0.03}, "mean_basin_volumes_Å3": {"C": 7.7, "H": 6.5, "O": 18.9}}, "ground_state": {"method": "r²SCAN+rVV10", "program": "our DFT code", "energy_above_hull_meV_per_atom": 179, "magnetic_order": "none"}, "run_times": {"this_property": ["Our DFT code, r²SCAN+rVV10 single point with Bader charges (66 atoms, 80 k-points): 41 s on 16 vCPUs (Intel Xeon)."]}}